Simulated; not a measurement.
{"title": "Infrared bands before and after a step. Next cycle's ligand exchange, on α-cristobalite SiO₂(101) with 4.9 single silanols per nm²: first HfCl₄ binds at O–H and loses Cl as HCl; then H₂O replaces the grafted group's Cl with OH, releasing HCl (three times); and in this step ZnEt₂ binds at the grafted group's O–H and loses Et as C₂H₆", "sort": "next cycle's ligand exchange", "process": "Steps of this sort occur in a precursor's half-cycle of atomic layer deposition. These molecules and this surface are one of many combinations that were calculated for comparison, and need not be a working process.", "equation": "Hf–O–H* + ZnEt₂ → Hf–O–ZnEt* + C₂H₆", "notation": "A star marks what is bound to the surface. The atoms before a grafted atom count the surface's hydrogens that its ligands have taken, and it may be bonded to more. Et is ethyl.", "surface": "α-cristobalite SiO₂(101) with 4.9 single silanols per nm², carrying the product of O–H* + HfCl₄ → O–HfCl₃* + HCl, and then of O–HfCl₃* + H₂O → O–HfCl₂(OH)* + HCl, and then of O–HfCl₂(OH)* + H₂O → O–HfCl(OH)₂* + HCl, and then of O–HfCl(OH)₂* + H₂O → O–Hf(OH)₃* + HCl. Its Hf atom is bonded to one O and one OH of the face's own", "molecules": ["HfCl₄, hafnium tetrachloride", "H₂O, water", "ZnEt₂, diethylzinc (DEZ)", "C₂H₆, ethane"], "series": [{"series": "on α-cristobalite SiO₂(101) with 4.9 single silanols per nm², at a grafted M–OH: ZnEt₂ binds at O–H and loses Et as C₂H₆", "what_changes": "the hydroxide or amide that is grafted beneath", "here": "Hf(OH)₃"}], "method": {"structures": "The slab was cut from the bulk crystal, with two sheets of tetrahedra. Its lowest layers are held at the bulk's places, and their cut bonds are capped with H. Its top was annealed with the learned potential PET-MAD-S 1.6, and r²SCAN+rVV10 then chose among several forms. The cell has r²SCAN+rVV10's own lattice constants. A learned potential (or in a few steps a rule) proposed the step's product, and r²SCAN+rVV10 in our DFT code relaxed it and the surface before the step. Lower forms may exist. The periodic cell is 12.86 by 12.86 Å at 99°, with about 10 Å of vacuum along z. For this record each method relaxed all but the 40 held atoms again, in that same cell, by our quasi-Newton optimiser on VASP's forces, to 0.015 eV/Å unless a doubt says otherwise.", "dft": "Plane-wave PAW DFT in VASP 6.6.1, with a cutoff of 520 eV, the Γ point alone, Gaussian smearing of 0.01 eV, a dipole correction, and no spin unless a note says so. A value is r²SCAN+rVV10's unless it names another method.", "vibrations": "Each method's force constants are from central differences of its forces, at ±0.03 Å, or ±0.015 Å for an H on C, N, O, F or another H. Only the atoms whose positions are listed move: the added and the reacting groups, some other groups whose bond to H the step stretches, shortens or turns, and some of the atoms that hold them. The others are held in place, and atoms that a translation of the slab relates share their constants.", "bands": "A band gathers nearby modes with one assignment, and gives their summed intensity and their mean wavenumber, weighted by the intensities of r²SCAN+rVV10's modes. Another method's modes, and those with every moving H replaced by D, are matched by overlap, and left out where that is poor. Modes under 300 cm⁻¹ aren't given, nor the slab's own, nor most that are dark because like groups move out of phase. A band's coupling is the kinetic energy that the held neighbours would have as free masses, as a share of its own. It's stated from 4%, where the band is less sure, and the band is left out from 8%, or from 30% for a ligand's own motion. Some that are given still lie among the slab's own phonons, and would mix with them.", "assignments": "Our code makes the assignments, by each bond's share of the potential energy and the bends' kinetic energies. Shares are rough for bends, and for bonds in a ring or a bridge, so a name with a share under half is unsure too. “On” lists a group's bonded neighbours, and a dash says nothing of a bond's order. Symmetric and antisymmetric compare a bridge's bonds to like atoms, and otherwise the like bonds of the atom that is named first. A skeletal bend changes the directions of the named atom's bonds to heavy atoms. Its share is scaled down above 1100 cm⁻¹, where such motion is mostly recoil. A group is called hydrogen-bonded if its H points towards a C, N, O or F within 2.2 Å, and weakly so within 2.6 Å. Those limits are 2.3 and 2.9 Å for a heavier chalcogen or halogen, and 1.8 and 2.05 Å for a hydride. A force constant is the Cartesian one between the bond's two atoms, along the bond, and not a valence one.", "intensities": "An intensity is the usual double-harmonic one, per mole of cells, for only the named directions of the field. The normal one is from the slope of the whole cell's dipole, so it includes the slab's screening, and is that for a field in the vacuum. That slope is found from the forces in fields of ±0.1 V/Å in PBEsol, and otherwise from the displacements. The in-plane one sums both directions, from PBEsol's Born charges by perturbation theory, with no dipole correction. These are rough on so few k-points, and what their sum misses zero by is taken off the slab's own heavy atoms. ", "anharmonicity": "“With anharmonicity” is an estimate for stretches of H, which takes each bond as a Morse oscillator whose exponent is from DFT's forces at ±0.06 Å, with one exponent for all of a carbon's H. It's rough for hydrogen-bonded groups."}, "known_errors": ["Against 27 measured bands of groups on oxides and nitrides, mostly as powders or films, r²SCAN+rVV10's wavenumbers (with anharmonicity for stretches of H, and otherwise harmonic) are a median 1.5% off, or 27 cm⁻¹, with 11 too high. 25 are within 6%, and the worst is 9% off. Of 24 differences of 20 cm⁻¹ or more between like bands, 19 have the right sign, and their median error is 60%. 2 more measured bands couldn't be matched with a calculated one. 1 hadn't finished, and couldn't turn the verdict. That missed our marks, which were a median of 2.5%, nine in ten within 6%, four signs in five, and differences to 50%.", "Intensities weren't checked on surfaces. In 21 measured bands of 8 small gases, r²SCAN+rVV10's are a median 18% off, and lie between 0.7 and 1.6 times the measured ones, which are themselves unsure by 10 to 20%.", "On 10 structures, letting one more shell of atoms move moved the bands above 1200 cm⁻¹ by a median of under 0.1% (at most 0.9%), and moved or split the lower ones by a median 0.7% (at most 7.4%). The former's intensities of over 10 km/mol changed by a median of under 1% (at most 87%).", "On 10 structures, a cutoff of 800 eV with finer grids (or on a metal a finer k-mesh and semicore shells) moved the bands above 1200 cm⁻¹ by a median 0.4% (at most 0.9%), and moved or split the lower ones by a median 0.2% (at most 2.1%). The former's intensities of over 10 km/mol changed by a median 3% (at most 25%).", "Wavenumbers are unscaled, and are for this one structure at rest, with its periodic images moving in phase. Overtones, Fermi resonances, line widths, temperature, other conformers and sites, and coupling to groups that are held are all left out."], "before_the_step": {"moving_atoms": "HfSi₅H₇O₈", "modes_given": "25 of 63", "bands": [{"assignment": "O–H stretch of OH on Hf", "at": "O117", "modes": 1, "harmonic_per_cm": {"r²SCAN+rVV10": 3928, "rev-vdW-DF2": 3804, "PBEsol": 3828}, "with_anharmonicity_per_cm": 3743, "harmonic_with_D_per_cm": 2864, "bond_Å": {"r²SCAN+rVV10": 0.954, "rev-vdW-DF2": 0.964, "PBEsol": 0.964}, "force_constant_eV_per_Å2": 53.3}, {"assignment": "O–H stretch of OH on Hf", "at": "O114", "modes": 1, "harmonic_per_cm": {"r²SCAN+rVV10": 3852, "rev-vdW-DF2": 3728, "PBEsol": 3752}, "with_anharmonicity_per_cm": 3667, "harmonic_with_D_per_cm": 2806, "normal_intensity_km_per_mol": {"r²SCAN+rVV10": 0.3, "rev-vdW-DF2": 0.6, "PBEsol": 0.9}, "bond_Å": {"r²SCAN+rVV10": 0.959, "rev-vdW-DF2": 0.969, "PBEsol": 0.969}, "force_constant_eV_per_Å2": 51.2}, {"assignment": "O–H stretch of OH on Hf", "at": "O111", "modes": 1, "harmonic_per_cm": {"r²SCAN+rVV10": 3807, "rev-vdW-DF2": 3683, "PBEsol": 3709}, "with_anharmonicity_per_cm": 3623, "harmonic_with_D_per_cm": 2771, "bond_Å": {"r²SCAN+rVV10": 0.962, "rev-vdW-DF2": 0.973, "PBEsol": 0.973}, "force_constant_eV_per_Å2": 49.6}, {"assignment": "O–H stretch of weakly hydrogen-bonded OH on Si", "at": "O107", "modes": 1, "harmonic_per_cm": {"r²SCAN+rVV10": 3777, "rev-vdW-DF2": 3637, "PBEsol": 3617}, "with_anharmonicity_per_cm": 3586, "harmonic_with_D_per_cm": 2751, "bond_Å": {"r²SCAN+rVV10": 0.964, "rev-vdW-DF2": 0.975, "PBEsol": 0.978}, "force_constant_eV_per_Å2": 49.1, "hydrogen_bond": "2.57 Å from H to O"}, {"assignment": "O–H stretch of OH on Hf and Si", "at": "O104", "modes": 1, "harmonic_per_cm": {"r²SCAN+rVV10": 3693, "rev-vdW-DF2": 3574, "PBEsol": 3541}, "with_anharmonicity_per_cm": 3501, "harmonic_with_D_per_cm": 2688, "bond_Å": {"r²SCAN+rVV10": 0.969, "rev-vdW-DF2": 0.979, "PBEsol": 0.982}, "force_constant_eV_per_Å2": 46.2}, {"assignment": "O–H stretch of hydrogen-bonded OH on Si", "at": "O97 O105", "modes": 2, "harmonic_per_cm": {"r²SCAN+rVV10": 3338, "rev-vdW-DF2": 3206, "PBEsol": 3069}, "range_per_cm": [3331, 3359], "by_field_per_cm": {"normal": 3355, "in_plane": 3336}, "with_anharmonicity_per_cm": 3072, "harmonic_with_D_per_cm": 2438, "bond_Å": {"r²SCAN+rVV10": 0.983, "rev-vdW-DF2": 0.995, "PBEsol": 1.004}, "force_constant_eV_per_Å2": 39.5, "hydrogen_bond": "1.77 Å from H to O"}, {"assignment": "bend of OH on Si", "at": "O105", "modes": 1, "harmonic_per_cm": {"r²SCAN+rVV10": 1087, "rev-vdW-DF2": 1073, "PBEsol": 1106}, "harmonic_with_D_per_cm": 809, "normal_intensity_km_per_mol": {"r²SCAN+rVV10": 35, "rev-vdW-DF2": 26, "PBEsol": 21}}, {"assignment": "Si–O stretch of O on Hf and Si", "at": "O98", "share_percent": 49, "mixed_with": "Hf–O stretch of O on Hf and Si (18%)", "modes": 1, "harmonic_per_cm": {"r²SCAN+rVV10": 1052, "rev-vdW-DF2": 1020, "PBEsol": 1036}, "harmonic_with_D_per_cm": 1046, "normal_intensity_km_per_mol": {"r²SCAN+rVV10": 400, "rev-vdW-DF2": 380, "PBEsol": 190}, "bond_Å": {"r²SCAN+rVV10": 1.608, "rev-vdW-DF2": 1.621, "PBEsol": 1.619}, "force_constant_eV_per_Å2": 26.6}, {"assignment": "bend of OH on Hf and Si", "at": "O104", "share_percent": 36, "mixed_with": "Si–O stretch of OH on Si (21%); bend of OH on Si (18%)", "modes": 2, "harmonic_per_cm": {"r²SCAN+rVV10": 1004, "rev-vdW-DF2": 980, "PBEsol": 973}, "range_per_cm": [996, 1015], "by_field_per_cm": {"normal": 996, "in_plane": 1005}, "normal_intensity_km_per_mol": {"r²SCAN+rVV10": 18, "rev-vdW-DF2": 16, "PBEsol": 240}, "in_plane_intensity_km_per_mol": {"PBEsol": 430}}, {"assignment": "Si–O stretch of OH on Si", "at": "O97 O105 O107", "share_percent": 63, "mixed_with": "motion of the slab's own bonds (17%)", "modes": 3, "harmonic_per_cm": {"r²SCAN+rVV10": 952, "rev-vdW-DF2": 926, "PBEsol": 944}, "range_per_cm": [934, 961], "harmonic_with_D_per_cm": 947, "bond_Å": {"r²SCAN+rVV10": 1.618, "rev-vdW-DF2": 1.633, "PBEsol": 1.627}, "force_constant_eV_per_Å2": 27.8}, {"assignment": "bend of OH on Si", "at": "O107", "share_percent": 44, "mixed_with": "Si–O stretch of OH on Si (38%); motion of the slab's own bonds (16%)", "modes": 1, "harmonic_per_cm": {"r²SCAN+rVV10": 896, "rev-vdW-DF2": 875, "PBEsol": 886}}, {"assignment": "Si–O stretch of OH on Hf and Si", "at": "O104", "share_percent": 47, "mixed_with": "torsion of OH on Si (17%)", "modes": 2, "harmonic_per_cm": {"r²SCAN+rVV10": 843, "rev-vdW-DF2": 821, "PBEsol": 844}, "range_per_cm": [839, 857], "by_field_per_cm": {"normal": 856, "in_plane": 841}, "normal_intensity_km_per_mol": {"r²SCAN+rVV10": 32, "rev-vdW-DF2": 27, "PBEsol": 45}, "in_plane_intensity_km_per_mol": {"PBEsol": 320}, "bond_Å": {"r²SCAN+rVV10": 1.668, "rev-vdW-DF2": 1.682, "PBEsol": 1.679}, "force_constant_eV_per_Å2": 19.9}, {"assignment": "torsion of OH on Si", "at": "O105", "share_percent": 76, "modes": 1, "harmonic_per_cm": {"r²SCAN+rVV10": 813, "rev-vdW-DF2": 798, "PBEsol": 870}, "normal_intensity_km_per_mol": {"r²SCAN+rVV10": 23, "rev-vdW-DF2": 24, "PBEsol": 2.8}, "in_plane_intensity_km_per_mol": {"PBEsol": 69}}, {"assignment": "Hf–O stretch of OH on Hf", "at": "O117", "share_percent": 75, "mixed_with": "motion of the slab's own bonds (17%)", "coupling_percent": 13, "modes": 1, "harmonic_per_cm": {"r²SCAN+rVV10": 702, "rev-vdW-DF2": 685, "PBEsol": 699}, "harmonic_with_D_per_cm": 679, "normal_intensity_km_per_mol": {"r²SCAN+rVV10": 110, "rev-vdW-DF2": 87, "PBEsol": 81}, "in_plane_intensity_km_per_mol": {"PBEsol": 96}, "bond_Å": {"r²SCAN+rVV10": 1.917, "rev-vdW-DF2": 1.925, "PBEsol": 1.915}, "force_constant_eV_per_Å2": 25.1}, {"assignment": "bend of OH on Hf", "at": "O111", "share_percent": 41, "mixed_with": "motion of the slab's own bonds (27%); torsion of OH on Si (18%)", "coupling_percent": 16, "modes": 1, "harmonic_per_cm": {"r²SCAN+rVV10": 652, "rev-vdW-DF2": 637, "PBEsol": 645}}, {"assignment": "Hf–O stretch of OH on Hf", "at": "O114", "share_percent": 52, "mixed_with": "bend of OH on Hf (31%)", "coupling_percent": 4, "modes": 1, "harmonic_per_cm": {"r²SCAN+rVV10": 616, "rev-vdW-DF2": 609, "PBEsol": 617}, "normal_intensity_km_per_mol": {"r²SCAN+rVV10": 1.0, "rev-vdW-DF2": 1.1, "PBEsol": 1.8}, "in_plane_intensity_km_per_mol": {"PBEsol": 58}, "bond_Å": {"r²SCAN+rVV10": 1.987, "rev-vdW-DF2": 1.998, "PBEsol": 1.993}, "force_constant_eV_per_Å2": 17.2}, {"assignment": "Hf–O stretch of OH on Hf", "at": "O111 O114", "share_percent": 61, "mixed_with": "bend of OH on Hf (17%)", "modes": 2, "harmonic_per_cm": {"r²SCAN+rVV10": 546, "rev-vdW-DF2": 531, "PBEsol": 532}, "range_per_cm": [536, 552], "by_field_per_cm": {"normal": 538, "in_plane": 546}, "bond_Å": {"r²SCAN+rVV10": 2.016, "rev-vdW-DF2": 2.028, "PBEsol": 2.028}, "force_constant_eV_per_Å2": 15.1}, {"assignment": "bend of OH on Hf and Si", "at": "O104", "share_percent": 63, "coupling_percent": 8, "modes": 1, "harmonic_per_cm": {"r²SCAN+rVV10": 521, "rev-vdW-DF2": 498, "PBEsol": 546}}, {"assignment": "torsion of OH on Hf", "at": "O111", "share_percent": 76, "coupling_percent": 14, "modes": 1, "harmonic_per_cm": {"r²SCAN+rVV10": 429, "rev-vdW-DF2": 419, "PBEsol": 419}, "harmonic_with_D_per_cm": 328}], "strongest_left_out_for_their_coupling": ["torsion of OH on Hf", "torsion of OH on Si", "Hf–O stretch of OH on Hf and Si", "skeletal bend at Hf on five O", "Hf–O stretch of O on Hf and Si"], "agreement": "rev-vdW-DF2's wavenumbers lie a mean 2.7% below r²SCAN+rVV10's, and it agrees on the order of 45 of 45 pairs of bands 20 to 200 cm⁻¹ apart. PBEsol's wavenumbers lie a mean 1.2% below r²SCAN+rVV10's, and it agrees on the order of 43 of 45 pairs of bands 20 to 200 cm⁻¹ apart.", "positions_Å": "Si73 4.95 7.44 11.15; Si74 1.25 10.60 11.10; Si81 5.07 12.34 11.45; Si82 1.31 15.46 11.54; Si84 -2.42 18.60 11.50; O97 5.20 8.00 12.64; O98 1.51 11.19 12.57; H101 4.61 8.60 13.14; O104 4.75 11.67 12.94; O105 0.97 14.81 12.98; O107 -2.75 17.89 12.92; H109 -2.42 16.99 13.05; Hf110 2.72 11.39 14.08; O111 3.86 9.73 14.28; H112 5.29 10.90 13.21; H113 3.62 9.13 15.00; O114 2.93 13.36 14.26; H115 1.67 14.31 13.47; H116 3.70 13.93 14.29; O117 1.65 11.02 15.63; H118 1.05 11.32 16.31"}, "after_the_step": {"moving_atoms": "HfZnSi₅C₂H₁₁O₈", "modes_given": "39 of 84", "bands": [{"assignment": "O–H stretch of OH on Hf", "at": "O114", "modes": 1, "harmonic_per_cm": {"r²SCAN+rVV10": 3863, "rev-vdW-DF2": 3732, "PBEsol": 3750}, "with_anharmonicity_per_cm": 3677, "harmonic_with_D_per_cm": 2814, "bond_Å": {"r²SCAN+rVV10": 0.958, "rev-vdW-DF2": 0.969, "PBEsol": 0.969}, "force_constant_eV_per_Å2": 51.3}, {"assignment": "O–H stretch of OH on Hf and Zn", "at": "O117", "modes": 1, "harmonic_per_cm": {"r²SCAN+rVV10": 3851, "rev-vdW-DF2": 3738, "PBEsol": 3764}, "with_anharmonicity_per_cm": 3664, "harmonic_with_D_per_cm": 2805, "bond_Å": {"r²SCAN+rVV10": 0.959, "rev-vdW-DF2": 0.968, "PBEsol": 0.968}, "force_constant_eV_per_Å2": 51.1}, {"assignment": "O–H stretch of OH on Si", "at": "O107", "modes": 1, "harmonic_per_cm": {"r²SCAN+rVV10": 3812, "rev-vdW-DF2": 3639, "PBEsol": 3617}, "with_anharmonicity_per_cm": 3626, "harmonic_with_D_per_cm": 2776, "bond_Å": {"r²SCAN+rVV10": 0.962, "rev-vdW-DF2": 0.975, "PBEsol": 0.978}, "force_constant_eV_per_Å2": 49.6}, {"assignment": "O–H stretch of OH on Hf and Si", "at": "O104", "modes": 1, "harmonic_per_cm": {"r²SCAN+rVV10": 3666, "rev-vdW-DF2": 3557, "PBEsol": 3496}, "with_anharmonicity_per_cm": 3472, "harmonic_with_D_per_cm": 2668, "bond_Å": {"r²SCAN+rVV10": 0.971, "rev-vdW-DF2": 0.98, "PBEsol": 0.985}, "force_constant_eV_per_Å2": 45.5}, {"assignment": "O–H stretch of hydrogen-bonded OH on Si", "at": "O105", "modes": 1, "harmonic_per_cm": {"r²SCAN+rVV10": 3493, "rev-vdW-DF2": 3292, "PBEsol": 3106}, "with_anharmonicity_per_cm": 3256, "harmonic_with_D_per_cm": 2549, "bond_Å": {"r²SCAN+rVV10": 0.977, "rev-vdW-DF2": 0.992, "PBEsol": 1.004}, "force_constant_eV_per_Å2": 42.7, "hydrogen_bond": "1.93 Å from H to O"}, {"assignment": "antisymmetric C–H stretch of CH₃ on C", "at": "C120", "modes": 1, "harmonic_per_cm": {"r²SCAN+rVV10": 3087, "rev-vdW-DF2": 3007, "PBEsol": 3028}, "with_anharmonicity_per_cm": 2953, "harmonic_with_D_per_cm": 2285, "normal_intensity_km_per_mol": {"r²SCAN+rVV10": 11, "rev-vdW-DF2": 12, "PBEsol": 0.5}, "in_plane_intensity_km_per_mol": {"PBEsol": 23}, "bond_Å": {"r²SCAN+rVV10": 1.094, "rev-vdW-DF2": 1.102, "PBEsol": 1.103}, "force_constant_eV_per_Å2": 29.7}, {"assignment": "C–H stretch of CH₃ on C", "at": "C120", "share_percent": 60, "mixed_with": "antisymmetric C–H stretch of CH₂ on C and Zn (40%)", "modes": 1, "harmonic_per_cm": {"r²SCAN+rVV10": 3057, "rev-vdW-DF2": 2983, "PBEsol": 3002}, "with_anharmonicity_per_cm": 2923, "harmonic_with_D_per_cm": 2262, "normal_intensity_km_per_mol": {"r²SCAN+rVV10": 0.4, "rev-vdW-DF2": 0.0, "PBEsol": 15}, "in_plane_intensity_km_per_mol": {"PBEsol": 2.1}, "bond_Å": {"r²SCAN+rVV10": 1.095, "rev-vdW-DF2": 1.103, "PBEsol": 1.104}, "force_constant_eV_per_Å2": 29.4}, {"assignment": "antisymmetric C–H stretch of CH₂ on C and Zn", "at": "C121", "share_percent": 51, "mixed_with": "antisymmetric C–H stretch of CH₃ on C (49%)", "modes": 1, "harmonic_per_cm": {"r²SCAN+rVV10": 3055, "rev-vdW-DF2": 2979, "PBEsol": 2993}, "with_anharmonicity_per_cm": 2921, "harmonic_with_D_per_cm": 2257, "normal_intensity_km_per_mol": {"r²SCAN+rVV10": 7.2, "rev-vdW-DF2": 4.8, "PBEsol": 0.2}, "in_plane_intensity_km_per_mol": {"PBEsol": 3.4}, "bond_Å": {"r²SCAN+rVV10": 1.096, "rev-vdW-DF2": 1.103, "PBEsol": 1.105}, "force_constant_eV_per_Å2": 29.4}, {"assignment": "symmetric C–H stretch of CH₂ on C and Zn", "at": "C121", "modes": 1, "harmonic_per_cm": {"r²SCAN+rVV10": 3013, "rev-vdW-DF2": 2943, "PBEsol": 2951}, "with_anharmonicity_per_cm": 2881, "harmonic_with_D_per_cm": 2189, "normal_intensity_km_per_mol": {"r²SCAN+rVV10": 8.4, "rev-vdW-DF2": 6.3, "PBEsol": 11}, "in_plane_intensity_km_per_mol": {"PBEsol": 0.8}, "bond_Å": {"r²SCAN+rVV10": 1.096, "rev-vdW-DF2": 1.103, "PBEsol": 1.105}, "force_constant_eV_per_Å2": 29.4}, {"assignment": "symmetric C–H stretch of CH₃ on C", "at": "C120", "modes": 1, "harmonic_per_cm": {"r²SCAN+rVV10": 2981, "rev-vdW-DF2": 2918, "PBEsol": 2935}, "with_anharmonicity_per_cm": 2847, "harmonic_with_D_per_cm": 2147, "normal_intensity_km_per_mol": {"r²SCAN+rVV10": 5.1, "rev-vdW-DF2": 3.0, "PBEsol": 0.6}, "in_plane_intensity_km_per_mol": {"PBEsol": 65}, "bond_Å": {"r²SCAN+rVV10": 1.097, "rev-vdW-DF2": 1.105, "PBEsol": 1.105}, "force_constant_eV_per_Å2": 28.6}, {"assignment": "O–H stretch of hydrogen-bonded OH on Si", "at": "O97", "modes": 1, "harmonic_per_cm": {"r²SCAN+rVV10": 2945, "rev-vdW-DF2": 2890, "PBEsol": 2789}, "with_anharmonicity_per_cm": 2589, "harmonic_with_D_per_cm": 2159, "bond_Å": {"r²SCAN+rVV10": 1.003, "rev-vdW-DF2": 1.012, "PBEsol": 1.021}, "force_constant_eV_per_Å2": 31.6, "hydrogen_bond": "1.60 Å from H to O"}, {"assignment": "antisymmetric deformation of CH₃ on C", "at": "C120", "modes": 2, "harmonic_per_cm": {"r²SCAN+rVV10": 1490, "rev-vdW-DF2": 1444, "PBEsol": 1426}, "range_per_cm": [1487, 1493], "harmonic_with_D_per_cm": 1073, "normal_intensity_km_per_mol": {"r²SCAN+rVV10": 3.3, "rev-vdW-DF2": 3.4, "PBEsol": 1.8}, "in_plane_intensity_km_per_mol": {"PBEsol": 7.8}}, {"assignment": "scissor of CH₂ on C and Zn", "at": "C121", "modes": 1, "harmonic_per_cm": {"r²SCAN+rVV10": 1442, "rev-vdW-DF2": 1401, "PBEsol": 1382}, "normal_intensity_km_per_mol": {"r²SCAN+rVV10": 0.6, "rev-vdW-DF2": 0.6, "PBEsol": 1.4}, "in_plane_intensity_km_per_mol": {"PBEsol": 0.1}}, {"assignment": "umbrella of CH₃ on C", "at": "C120", "modes": 1, "harmonic_per_cm": {"r²SCAN+rVV10": 1388, "rev-vdW-DF2": 1359, "PBEsol": 1341}, "normal_intensity_km_per_mol": {"r²SCAN+rVV10": 0.2, "rev-vdW-DF2": 0.4, "PBEsol": 2.6}, "in_plane_intensity_km_per_mol": {"PBEsol": 0.4}}, {"assignment": "twist of CH₂ on C and Zn", "at": "C121", "share_percent": 43, "mixed_with": "rock of CH₃ on C (42%)", "modes": 1, "harmonic_per_cm": {"r²SCAN+rVV10": 1253, "rev-vdW-DF2": 1212, "PBEsol": 1201}, "harmonic_with_D_per_cm": 975, "normal_intensity_km_per_mol": {"r²SCAN+rVV10": 1.8, "rev-vdW-DF2": 1.5, "PBEsol": 0.2}, "in_plane_intensity_km_per_mol": {"PBEsol": 2.3}}, {"assignment": "wag of CH₂ on C and Zn", "at": "C121", "share_percent": 53, "mixed_with": "rock of CH₃ on C (36%)", "modes": 1, "harmonic_per_cm": {"r²SCAN+rVV10": 1203, "rev-vdW-DF2": 1170, "PBEsol": 1158}, "harmonic_with_D_per_cm": 996, "normal_intensity_km_per_mol": {"r²SCAN+rVV10": 0.5, "rev-vdW-DF2": 0.7, "PBEsol": 3.7}, "in_plane_intensity_km_per_mol": {"PBEsol": 10}}, {"assignment": "bend of OH on Si", "at": "O97", "share_percent": 80, "modes": 1, "harmonic_per_cm": {"r²SCAN+rVV10": 1085, "rev-vdW-DF2": 1048, "PBEsol": 1055}, "harmonic_with_D_per_cm": 798}, {"assignment": "Si–O stretch of O on Hf and Si", "at": "O98", "share_percent": 60, "mixed_with": "Hf–O stretch of O on Hf and Si (16%)", "modes": 1, "harmonic_per_cm": {"r²SCAN+rVV10": 1042, "rev-vdW-DF2": 1014, "PBEsol": 1015}, "harmonic_with_D_per_cm": 1038, "bond_Å": {"r²SCAN+rVV10": 1.61, "rev-vdW-DF2": 1.621, "PBEsol": 1.621}, "force_constant_eV_per_Å2": 26.4}, {"assignment": "C–C stretch of CH₃ on C", "at": "C120", "share_percent": 68, "modes": 1, "harmonic_per_cm": {"r²SCAN+rVV10": 1018, "rev-vdW-DF2": 998, "PBEsol": 1019}, "harmonic_with_D_per_cm": 885, "normal_intensity_km_per_mol": {"r²SCAN+rVV10": 0.0, "rev-vdW-DF2": 1.3, "PBEsol": 30}, "bond_Å": {"r²SCAN+rVV10": 1.532, "rev-vdW-DF2": 1.535, "PBEsol": 1.528}, "force_constant_eV_per_Å2": 17.9}, {"assignment": "bend of OH on Hf and Si", "at": "O104", "share_percent": 66, "modes": 1, "harmonic_per_cm": {"r²SCAN+rVV10": 1012, "rev-vdW-DF2": 975, "PBEsol": 936}, "normal_intensity_km_per_mol": {"r²SCAN+rVV10": 0.0, "rev-vdW-DF2": 4.0, "PBEsol": 2.7}}, {"assignment": "bend of OH on Si", "at": "O105", "share_percent": 55, "mixed_with": "Si–O stretch of OH on Si (28%); motion of the slab's own bonds (17%)", "modes": 1, "harmonic_per_cm": {"r²SCAN+rVV10": 1000, "rev-vdW-DF2": 1006, "PBEsol": 1068}, "normal_intensity_km_per_mol": {"r²SCAN+rVV10": 0.0, "rev-vdW-DF2": 86, "PBEsol": 34}}, {"assignment": "rock of CH₃ on C", "at": "C120", "share_percent": 45, "mixed_with": "twist of CH₂ on C and Zn (22%)", "modes": 2, "harmonic_per_cm": {"r²SCAN+rVV10": 948, "rev-vdW-DF2": 928, "PBEsol": 914}, "range_per_cm": [941, 962], "harmonic_with_D_per_cm": 696, "normal_intensity_km_per_mol": {"r²SCAN+rVV10": 2.0, "rev-vdW-DF2": 9.0, "PBEsol": 17}}, {"assignment": "torsion of OH on Si", "at": "O97", "share_percent": 62, "modes": 1, "harmonic_per_cm": {"r²SCAN+rVV10": 947, "rev-vdW-DF2": 916, "PBEsol": 934}}, {"assignment": "Si–O stretch of OH on Si", "at": "O97 O105 O107", "share_percent": 69, "mixed_with": "motion of the slab's own bonds (17%)", "modes": 3, "harmonic_per_cm": {"r²SCAN+rVV10": 946, "rev-vdW-DF2": 924, "PBEsol": 942}, "range_per_cm": [932, 974], "by_field_per_cm": {"normal": 952, "in_plane": 944}, "harmonic_with_D_per_cm": 946, "bond_Å": {"r²SCAN+rVV10": 1.617, "rev-vdW-DF2": 1.632, "PBEsol": 1.626}, "force_constant_eV_per_Å2": 27.8}, {"assignment": "bend of OH on Si", "at": "O107", "share_percent": 62, "mixed_with": "Si–O stretch of OH on Si (21%); motion of the slab's own bonds (15%)", "modes": 1, "harmonic_per_cm": {"r²SCAN+rVV10": 877, "rev-vdW-DF2": 871, "PBEsol": 884}}, {"assignment": "Si–O stretch of OH on Hf and Si", "at": "O104", "modes": 1, "harmonic_per_cm": {"r²SCAN+rVV10": 849, "rev-vdW-DF2": 820, "PBEsol": 824}, "harmonic_with_D_per_cm": 857, "bond_Å": {"r²SCAN+rVV10": 1.669, "rev-vdW-DF2": 1.68, "PBEsol": 1.68}, "force_constant_eV_per_Å2": 19.7}, {"assignment": "Hf–O stretch of O on Hf and Zn", "at": "O111", "share_percent": 45, "mixed_with": "motion of the slab's own bonds (21%)", "coupling_percent": 16, "modes": 1, "harmonic_per_cm": {"r²SCAN+rVV10": 672, "rev-vdW-DF2": 651, "PBEsol": 655}, "bond_Å": {"r²SCAN+rVV10": 1.962, "rev-vdW-DF2": 1.98, "PBEsol": 1.983}, "force_constant_eV_per_Å2": 17.5}, {"assignment": "rock of CH₂ on C and Zn", "at": "C121", "share_percent": 68, "mixed_with": "rock of CH₃ on C (18%)", "modes": 1, "harmonic_per_cm": {"r²SCAN+rVV10": 637, "rev-vdW-DF2": 635, "PBEsol": 623}, "harmonic_with_D_per_cm": 489}, {"assignment": "Hf–O stretch of OH on Hf", "at": "O114", "share_percent": 50, "coupling_percent": 6, "modes": 1, "harmonic_per_cm": {"r²SCAN+rVV10": 614, "rev-vdW-DF2": 602, "PBEsol": 605}, "harmonic_with_D_per_cm": 603, "normal_intensity_km_per_mol": {"r²SCAN+rVV10": 0.2, "rev-vdW-DF2": 3.8, "PBEsol": 3.7}, "bond_Å": {"r²SCAN+rVV10": 1.985, "rev-vdW-DF2": 2.002, "PBEsol": 1.997}, "force_constant_eV_per_Å2": 17.5}, {"assignment": "Zn–O stretch of O on Hf and Zn", "at": "O111", "share_percent": 42, "coupling_percent": 5, "modes": 1, "harmonic_per_cm": {"r²SCAN+rVV10": 610}, "harmonic_with_D_per_cm": 583, "bond_Å": {"r²SCAN+rVV10": 1.862, "rev-vdW-DF2": 1.853, "PBEsol": 1.847}, "force_constant_eV_per_Å2": 12.4}, {"assignment": "Hf–O stretch of OH on Hf and Zn", "at": "O117", "share_percent": 59, "modes": 1, "harmonic_per_cm": {"r²SCAN+rVV10": 578, "PBEsol": 579}, "harmonic_with_D_per_cm": 561, "bond_Å": {"r²SCAN+rVV10": 2.006, "rev-vdW-DF2": 1.988, "PBEsol": 1.989}, "force_constant_eV_per_Å2": 15.9}, {"assignment": "Zn–C stretch of CH₂ on C and Zn", "at": "C121", "share_percent": 32, "mixed_with": "bend of OH on Hf and Si (32%)", "coupling_percent": 6, "modes": 1, "harmonic_per_cm": {"r²SCAN+rVV10": 534, "rev-vdW-DF2": 490, "PBEsol": 543}, "bond_Å": {"r²SCAN+rVV10": 1.921, "rev-vdW-DF2": 1.926, "PBEsol": 1.912}, "force_constant_eV_per_Å2": 12.2}, {"assignment": "Zn–O stretch of O on Hf and Zn", "at": "O111", "share_percent": 19, "mixed_with": "bend of OH on Hf and Si (16%)", "coupling_percent": 7, "modes": 1, "harmonic_per_cm": {"r²SCAN+rVV10": 493, "rev-vdW-DF2": 455, "PBEsol": 479}, "bond_Å": {"r²SCAN+rVV10": 1.862, "rev-vdW-DF2": 1.853, "PBEsol": 1.847}, "force_constant_eV_per_Å2": 12.4}, {"assignment": "bend of OH on Hf", "at": "O114", "share_percent": 40, "coupling_percent": 5, "modes": 1, "harmonic_per_cm": {"r²SCAN+rVV10": 486, "rev-vdW-DF2": 496, "PBEsol": 519}}, {"assignment": "bend of OH on Hf and Zn", "at": "O117", "share_percent": 62, "mixed_with": "torsion of OH on Hf (24%)", "coupling_percent": 14, "modes": 1, "harmonic_per_cm": {"r²SCAN+rVV10": 368}, "harmonic_with_D_per_cm": 299}], "strongest_left_out_for_their_coupling": ["Hf–O stretch of O on Hf and Si", "torsion of OH on Si", "Hf–O stretch of OH on Hf and Si", "bend of OH on Hf and Zn", "skeletal bend at Hf on five O", "torsion of OH on Hf"], "agreement": "rev-vdW-DF2's wavenumbers lie a mean 2.8% below r²SCAN+rVV10's, and it agrees on the order of 83 of 84 pairs of bands 20 to 200 cm⁻¹ apart. PBEsol's wavenumbers lie a mean 2.3% below r²SCAN+rVV10's, and it agrees on the order of 86 of 90 pairs of bands 20 to 200 cm⁻¹ apart.", "positions_Å": "Si73 4.99 7.44 11.17; Si74 1.24 10.62 11.02; Si81 5.06 12.34 11.45; Si82 1.33 15.45 11.55; Si84 -2.40 18.66 11.51; O97 5.28 7.99 12.65; O98 1.48 11.25 12.48; H101 4.67 8.60 13.15; O104 4.75 11.67 12.95; O105 1.00 14.79 12.99; O107 -2.73 18.00 12.96; H109 -2.16 17.30 13.29; Hf110 2.71 11.22 13.98; O111 3.75 9.56 14.05; H112 5.22 10.85 13.16; H113 0.70 10.45 15.70; O114 2.79 13.12 14.56; H115 1.66 14.26 13.48; H116 3.42 13.71 14.97; O117 1.58 10.28 15.36; Zn119 2.60 8.33 14.84; C120 2.43 5.45 14.51; C121 1.82 6.63 15.27; H122 1.94 4.50 14.77; H123 2.35 5.58 13.43; H124 3.50 5.32 14.73; H125 1.90 6.47 16.35; H126 0.75 6.71 15.05"}, "difference_spectrum": {"about": "r²SCAN+rVV10's harmonic spectrum of the moving groups alone, after the step less before, for a field along the normal, with Gaussian lines 20 cm⁻¹ wide at half height. These are its largest peaks above 1140 cm⁻¹ that come from the bands given, each as the km/mol of one line of the same height. A band that only shifts makes a loss beside a gain, though one of the two can be too low or too weak to be listed. Gases aren't included. Nor are any groups that were held, whose intensities can change by as much or more, as an adsorbate screens or turns them.", "peaks": [{"per_cm": 3928, "mostly": "O–H stretch of OH on Hf"}, {"per_cm": 3857, "mostly": "O–H stretch of OH on Hf and Zn"}, {"per_cm": 3803, "mostly": "O–H stretch of OH on Hf"}, {"per_cm": 3693, "mostly": "O–H stretch of OH on Hf and Si"}, {"per_cm": 3665, "mostly": "O–H stretch of OH on Hf and Si"}, {"per_cm": 3493, "mostly": "O–H stretch of hydrogen-bonded OH on Si"}, {"per_cm": 3359, "mostly": "O–H stretch of hydrogen-bonded OH on Si"}, {"per_cm": 3331, "mostly": "O–H stretch of hydrogen-bonded OH on Si"}, {"per_cm": 3087, "mostly": "antisymmetric C–H stretch of CH₃ on C"}, {"per_cm": 3055, "mostly": "antisymmetric C–H stretch of CH₂ on C and Zn"}, {"per_cm": 3013, "gain": 8.4, "mostly": "symmetric C–H stretch of CH₂ on C and Zn"}, {"per_cm": 2945, "mostly": "O–H stretch of hydrogen-bonded OH on Si"}], "held_groups": "By PBEsol's forces in fields of ±0.1 V/Å, and with each bond as a local mode, the held bonds' stretches' summed normal intensity goes from 30 to 31 km/mol for 3 O–H."}, "notes": ["In PBEsol's structure after the step, bonds point up to 41° away from their directions in r²SCAN+rVV10's (most of all C120–H123), so the two methods' values are for different conformers."], "run_times": ["r²SCAN+rVV10 relaxation in VASP, after a rough warm-up in PBEsol, 2 runs (118 to 125 atoms): 2,145 to 3,347 s each on 32 vCPUs (AMD EPYC).", "r²SCAN+rVV10 force constants and dipole derivatives by finite differences in VASP, after a rough warm-up in PBEsol, 21 runs (118 to 125 atoms): 1,263 to 8,057 s each on 32 vCPUs (AMD EPYC, Intel Xeon).", "rev-vdW-DF2 relaxation in VASP, after a rough warm-up in PBEsol, 2 runs (118 to 125 atoms): 2,139 to 8,439 s each on 16 vCPUs (AMD EPYC, Intel Xeon).", "rev-vdW-DF2 force constants and dipole derivatives by finite differences in VASP, after a rough warm-up in PBEsol, 17 runs (118 to 125 atoms): 979 to 17,554 s each on 16 vCPUs (AMD EPYC, Intel Xeon).", "PBEsol relaxation in VASP, after a rough warm-up in PBEsol, 2 runs (118 to 125 atoms): 1,221 to 5,633 s each on 16 vCPUs (AMD EPYC, Intel Xeon).", "PBEsol force constants and dipole derivatives by finite differences in VASP, after a rough warm-up in PBEsol, 17 runs (118 to 125 atoms): 648 to 5,742 s each on 16 vCPUs (AMD EPYC, Intel Xeon).", "PBEsol Born charges by perturbation theory in VASP, after a rough warm-up in PBEsol, 2 runs (118 to 125 atoms): 4,564 to 6,245 s each on 16 vCPUs (AMD EPYC).", "PBEsol forces in two fields along the normal in VASP, after a rough warm-up in PBEsol, 2 runs (118 to 125 atoms): 438 to 444 s each on 16 vCPUs (AMD EPYC)."]}